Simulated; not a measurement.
{"formula": "Ag2MgTiSe4", "space_group": "I-4", "property": "refractive index and optical absorption", "method": {"name": "r²SCAN+rVV10 by independent particles, moved to HSE06's gap, without excitons, local fields, phonons or spin–orbit coupling", "program": "dft", "known_error": "In our tests on 54 crystals with direct gaps over 1.2 eV, it missed the refractive index measured below the gap by 3% on average, while Abbe numbers were about a quarter too high, and absorption near the edge was often only half the measured."}, "notes": ["The onsets share the error of HSE06's gap. In our tests on nine compounds of Cu with an early transition metal, HSE06 was usually too wide, by 0.3 eV on average, and in two such oxides of Ag it was within 0.25.", "Coordinates of k are in the reciprocal axes of the conventional cell.", "The remaining notes are on the crystal's structure and ground state.", "r²SCAN+rVV10 puts Cu's and Ag's filled d levels too high, so such a compound's gap is typically 0.6 to 1.1 eV too narrow, and can close."], "structure": {"cell": {"a": 5.984, "c": 11.459}, "sites": [["Ag", "2a", 0, 0, 0], ["Ag", "2c", 0, 0.5, 0.25], ["Mg", "2b", 0, 0, 0.5], ["Ti", "2d", 0, 0.5, 0.75], ["Se", "8g", 0.2267, 0.2622, 0.6303]], "relaxed_in": "r²SCAN+rVV10", "starting_structure": "a calculated one from the Alexandria database"}, "values": {"refractive_index_at_long_wavelengths": 2.65, "electronic_permittivity": 7.0, "refractive_index_at_589_nm": 3.1, "refractive_index_at_589_nm_by_polarisation": {"across c": 3.13, "along c": 3.04}, "birefringence_at_long_wavelengths": 0.065, "birefringence_at_589_nm": 0.087, "abbe_number": null, "onset_of_direct_absorption_at_1_per_μm_eV": 2.4, "onset_above_band_gap_eV": 0.37, "onset_of_direct_absorption_at_10_per_μm_eV": 2.54, "direct_absorption_at_589_nm_per_μm": 0, "efficiency_of_an_ideal_solar_cell_0.5_μm_thick_by_direct_absorption_percent": 11.7}, "ground_state": {"method": "r²SCAN+rVV10", "program": "dft", "energy_above_hull_meV_per_atom": 90, "magnetic_order": "none"}, "notes_on_the_results": {"notes": ["Every transition is moved up by 0.71 eV, which makes the least direct gap 2.40 eV, as in HSE06. The band gap in HSE06 is 2.03 eV, and without phonons nothing is absorbed between the two.", "The transition across r²SCAN+rVV10's least direct gap, at a point near k = (0.57, 0, 0), is weak: its Kane energy 2|p|²/m is 0.31 eV, as a mean over polarisations (0.03 across c and 0.86 along c). No transition at that point up to 3.0 eV higher has a mean Kane energy of 1 eV.", "The polarisations' onsets lie close together: their spread, from where one reaches 1 per μm to where all do, is 0.05 eV.", "Up to 9 eV, the mean ε₂, smoothed by 0.1 eV, has peaks of 8.1 at 2.9 eV, 11 at 3.5 eV, 4.7 at 5.5 eV and 5.6 at 6.7 eV.", "The mean index rises by 0.9695 from 656 to 486 nm, for an Abbe number of 2.2, which doesn't count, since the crystal absorbs at or near those wavelengths.", "Sunlight (AM1.5G) offers 13.8 mA/cm² above the band gap of 2.03 eV, of which a film 500 nm thick on a mirror, with no reflection at its front, absorbs 7.4 by direct transitions. With only the radiative loss of a perfect absorber with that gap, a film's efficiency would be 11.7%. With so indirect a gap a real film also absorbs with a phonon's help, as silicon does, and could be far more efficient."]}, "run_times": {"this_property": ["HSE06 single point with band energies (8 atoms, 75 k-points, bands at 7 k-points): 29 s on 16 vCPUs (AMD EPYC).", "r²SCAN+rVV10 single point with independent-particle optics (8 atoms, 75 k-points, 105 bands, k·p interpolation between the k-points): 21 s on 4 vCPUs (AMD EPYC).", "r²SCAN+rVV10 single point with independent-particle optics (8 atoms, 75 k-points, 1 k-point for the optics, 20 empty bands): 21 s on 4 vCPUs (AMD EPYC).", "Together these used 11 vCPU-minutes."]}}